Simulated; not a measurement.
{"formula": "Sc6Rh5In", "space_group": "Immm", "property": "relaxed structure and formation energy", "method": {"name": "r²SCAN", "program": "dft", "known_error": "On alloys and other crystals with few anions or none in our tests, it missed measured formation enthalpies by 0.05 eV per atom and volumes by 1.5% on average. Its competing phases and elements may have used any of our builds. Put on one zero, their energies agreed within 0.13 meV per atom in nine of ten, but about one magnetic run in fifty ended in another state."}, "notes": ["A learned potential took the relaxation's first steps, and DFT finished it. No distortion of lower symmetry was looked for, except any that an order of spins or orbitals brings, so the crystal may be unstable against one.", "The hull is built from a list of measured and predicted phases of these elements, in the same method. Most of those were relaxed by a learned potential and then loosely by DFT, which in a few left the potential's cell as it was.", "In our tests the cohesive energies of 22 transition metals missed by 0.4 eV per atom on average, and a compound carries its elements' errors in proportion.", "The states at the Fermi level are averaged over about 0.1 eV.", "A label such as Sc1 counts that element's sites, in the structure's order.", "The formation energy is relative to hcp Sc (ferromagnetic in r²SCAN, unlike the real metal; the moments lower that metal by about 40 meV per Sc atom), fcc Rh and tetragonal In.", "Our list of phases has no other structure of this formula, so none was compared."], "structure": {"cell": {"a": 4.613, "b": 6.552, "c": 13.867}, "sites": [["Sc", "4g", 0, 0.2332, 0], ["Sc", "8l", 0, 0.2574, 0.3274], ["Rh", "2b", 0, 0.5, 0.5], ["Rh", "4i", 0, 0, 0.1672], ["Rh", "4j", 0.5, 0, 0.3358], ["In", "2c", 0.5, 0.5, 0]], "relaxed_in": "r²SCAN", "before_relaxation": {"source": "a calculated one from the Alexandria database", "space_group": "Immm", "cell": {"a": 4.56, "b": 6.8, "c": 13.731}, "sites": [["Sc", "4g", 0, 0.2305, 0], ["Sc", "8l", 0, 0.2593, 0.3277], ["Rh", "2b", 0, 0.5, 0.5], ["Rh", "4i", 0, 0, 0.1682], ["Rh", "4j", 0.5, 0, 0.3368], ["In", "2c", 0.5, 0.5, 0]]}}, "values": {"formation_energy_eV_per_atom": -0.918, "energy_above_hull_meV_per_atom": 71, "cohesive_energy_eV_per_atom": 5.4, "band_gap_eV": 0.0, "states_at_fermi_level_per_eV_per_atom": 0.47, "unenhanced_sommerfeld_coefficient_mJ_per_K2_per_mol_of_atoms": 1.11, "density_g_per_cm3": 7.12, "volume_Å3_per_atom": 17.46, "magnetic_order": "none", "dimensions_of_bonding": 3, "is_polar": false, "nearest_neighbours_Å": {"Sc–Rh": 2.77, "Sc–In": 2.89}, "neighbours": {"Sc1": "6 Rh (2 at 2.77, 2 at 2.78 and 2 at 2.87 Å), 2 In at 2.89 Å and 6 Sc (1 at 3.06, 4 at 3.32 and 1 at 3.50 Å)", "Sc2": "7 Rh at 2.77 to 2.87 Å, 1 In at 2.93 Å and 6 Sc at 3.15 to 3.37 Å", "Rh1": "8 Sc (4 at 2.77 and 4 at 2.87 Å), 4 Rh at 3.27 Å and 2 In at 3.28 Å", "Rh2": "8 Sc (2 at 2.78, 2 at 2.79 and 4 at 2.80 Å) and 6 Rh (2 at 3.27 and 4 at 3.28 Å)", "Rh3": "8 Sc (2 at 2.77, 4 at 2.86 and 2 at 2.87 Å), 2 In at 3.24 Å and 4 Rh at 3.28 Å", "In": "8 Sc (4 at 2.89 and 4 at 2.93 Å) and 6 Rh (4 at 3.24 and 2 at 3.28 Å)"}, "lowest_mixture_of_other_formulas": [{"formula": "ScRh", "space_group": "Pm-3m", "share_of_atoms": 0.773, "formation_energy_eV_per_atom": -1.075, "structure_is_from": "the Materials Project"}, {"formula": "Sc11Rh4In9", "space_group": "Cmmm", "share_of_atoms": 0.182, "formation_energy_eV_per_atom": -0.753, "structure_is_from": "Alexandria"}, {"formula": "Sc2In", "space_group": "P6_3/mmc", "share_of_atoms": 0.045, "formation_energy_eV_per_atom": -0.477, "structure_is_from": "the Materials Project"}], "energy_above_that_mixture_meV_per_atom": 71}, "notes_on_the_results": {"notes": ["No lower state came from starting with parallel or opposed spins."]}, "run_times": {"relaxation_and_ground_state": ["The learned potential PET-MAD, first guess at the structure, which DFT may not use (12 atoms): 14 s on 4 vCPUs (AMD EPYC).", "r²SCAN single point, 10 runs (12 atoms): from 13 s (160 k-points, light settings) to 39 s (160 k-points, spin-polarised, light settings) on 4 vCPUs (AMD EPYC), summing to 4.1 min.", "r²SCAN single point (12 atoms, 432 k-points): 13 s on 16 vCPUs (AMD EPYC).", "r²SCAN relaxation, 2 runs (12 atoms): 14 s (192 k-points, 5 steps) and 15 s (432 k-points, 4 steps) on 16 vCPUs (AMD EPYC).", "r²SCAN single point with band energies (12 atoms, 192 k-points, bands at 175 k-points): 17 s on 16 vCPUs (AMD EPYC).", "Together these used 33 vCPU-minutes."]}}